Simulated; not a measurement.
{"formula": "Y2Ni3PtAs4", "space_group": "P-4m2", "property": "relaxed structure and formation energy", "method": {"name": "r²SCAN", "program": "dft", "known_error": "On compounds other than oxides and halides in our tests, it missed measured formation enthalpies by 0.06 eV per atom and volumes by 1.6% on average. Its competing phases and elements may have used any of our builds. Put on one zero, their energies agreed within 0.13 meV per atom in nine of ten, but about one magnetic run in fifty ended in another state."}, "notes": ["A learned potential took the relaxation's first steps, and DFT finished it. No distortion of lower symmetry was looked for, except any that an order of spins or orbitals brings, so the crystal may be unstable against one.", "The values with spin–orbit coupling rest on a further run, with no atom moved. All the others leave it out.", "The hull is built from a list of measured and predicted phases of these elements, in the same method. Most of those were relaxed by a learned potential and then loosely by DFT, which in a few left the potential's cell as it was.", "In our tests the cohesive energies of 22 transition metals missed by 0.4 eV per atom on average, and a compound carries its elements' errors in proportion.", "The states at the Fermi level are averaged over about 0.1 eV.", "A label such as Ni1 counts that element's sites, in the structure's order.", "Our list of phases has no other structure of this formula, so none was compared."], "structure": {"cell": {"a": 4.209, "c": 9.374}, "sites": [["Y", "2g", 0, 0.5, 0.2539], ["Ni", "1a", 0, 0, 0], ["Ni", "2g", 0, 0.5, 0.6138], ["Pt", "1b", 0.5, 0.5, 0], ["As", "1c", 0.5, 0.5, 0.5], ["As", "1d", 0, 0, 0.5], ["As", "2g", 0, 0.5, 0.8589]], "relaxed_in": "r²SCAN", "before_relaxation": {"source": "a calculated one from the Alexandria database", "space_group": "P-4m2", "cell": {"a": 4.234, "c": 9.499}, "sites": [["Y", "2g", 0, 0.5, 0.2535], ["Ni", "1a", 0, 0, 0], ["Ni", "2g", 0, 0.5, 0.616], ["Pt", "1b", 0.5, 0.5, 0], ["As", "1c", 0.5, 0.5, 0.5], ["As", "1d", 0, 0, 0.5], ["As", "2g", 0, 0.5, 0.8595]]}}, "values": {"formation_energy_eV_per_atom": -0.846, "energy_above_hull_meV_per_atom": 92, "cohesive_energy_eV_per_atom": 4.78, "band_gap_eV": 0.0, "states_at_fermi_level_per_eV_per_atom": 0.4, "unenhanced_sommerfeld_coefficient_mJ_per_K2_per_mol_of_atoms": 0.94, "density_g_per_cm3": 8.49, "volume_Å3_per_atom": 16.61, "magnetic_order": "none", "formation_energy_with_spin_orbit_eV_per_atom": -0.84, "band_gap_with_spin_orbit_eV": 0.0, "states_at_fermi_level_with_spin_orbit_per_eV_per_atom": 0.41, "dimensions_of_bonding": 3, "is_polar": false, "nearest_neighbours_Å": {"Ni–As": 2.3, "Pt–As": 2.49, "Y–As": 3.12}, "neighbours": {"Y": "8 As (4 at 3.12 and 4 at 3.16 Å), 7 Ni (2 at 3.18, 4 at 3.22 and 1 at 3.37 Å) and 2 Pt at 3.18 Å [1 more As at 3.70 Å]", "Ni1": "4 As at 2.49 Å, 4 Pt at 2.98 Å and 4 Y at 3.18 Å [NiAs₄ tetrahedron, angles 106 to 116°]", "Ni2": "5 As (1 at 2.30 and 4 at 2.36 Å) and 5 Y (4 at 3.22 and 1 at 3.37 Å) [distorted NiAs₅ square pyramid]", "Pt": "4 As at 2.49 Å, 4 Ni at 2.98 Å and 4 Y at 3.18 Å [PtAs₄ tetrahedron, angles 106 to 116°]", "As1 and As2": "4 Ni at 2.36 Å and 4 Y at 3.12 Å", "As3": "3 Ni (1 at 2.30 and 2 at 2.49 Å), 2 Pt at 2.49 Å and 4 Y at 3.16 Å"}, "shortest_distances_of_other_pairs_Å": {"Ni–Ni": 3.66}, "lowest_mixture_of_other_formulas": [{"formula": "Y6Ni20As13", "space_group": "P-6", "share_of_atoms": 0.585, "formation_energy_eV_per_atom": -0.731, "structure_is_by_analogy": true}, {"formula": "YPtAs", "space_group": "P6_3/mmc", "share_of_atoms": 0.158, "formation_energy_eV_per_atom": -1.38, "structure_is_from": "the Materials Project"}, {"formula": "PtAs2", "space_group": "Pa-3", "share_of_atoms": 0.142, "formation_energy_eV_per_atom": -0.592, "structure_is_from": "the Materials Project"}, {"formula": "YAs", "space_group": "Fm-3m", "share_of_atoms": 0.115, "formation_energy_eV_per_atom": -1.816, "structure_is_from": "the Materials Project"}], "energy_above_that_mixture_meV_per_atom": 92}, "notes_on_the_results": {"notes": ["Through its 8 As, Y shares faces with 4 Y and 5 Ni, edges with 4 Y, 2 Ni and 2 Pt, and corners with 4 Y, 8 Ni and 4 Pt. Through its 4 As, Ni1 shares edges with 4 Y and 4 Pt, and corners with 8 Y and 8 Ni (Ni–As–Ni 116 to 122°). Through its 5 As, Ni2 shares faces with 5 Y, edges with 4 Ni, and corners with 4 Y, 6 Ni (Ni–As–Ni 122 to 126°) and 2 Pt. Through its 4 As, Pt shares edges with 4 Y and 4 Ni, and corners with 8 Y, 4 Ni and 4 Pt (Pt–As–Pt 116°).", "The formation energy is relative to hcp Y (ferromagnetic in r²SCAN, unlike the real metal; the moments lower that metal by about 40 meV per Y atom), ferromagnetic fcc Ni, fcc Pt and black As (not its usual form).", "No lower state came from starting with parallel or opposed spins."]}, "run_times": {"relaxation_and_ground_state": ["The learned potential PET-OMat, first guess at the structure, which DFT may not use (10 atoms): 8 s on 4 vCPUs (Intel Xeon).", "r²SCAN single point, 11 runs: from 10 s (10 atoms, 196 k-points, light settings) to 64 s (20 atoms, 98 k-points, spin-polarised, light settings) on 4 vCPUs, summing to 4.8 min.", "r²SCAN single point, 2 runs (20 atoms, spin-polarised, light settings): 32 s (108 k-points) and 39 s (128 k-points) on 16 vCPUs.", "r²SCAN relaxation (10 atoms, 256 k-points, 5 steps): 12 s on 16 vCPUs (AMD EPYC).", "r²SCAN single point with band energies (10 atoms, 294 k-points, bands at 144 k-points): 11 s on 16 vCPUs (AMD EPYC).", "r²SCAN single point with density of states (10 atoms, 147 k-points, 1,176-point k-mesh for the density of states): 28 s on 4 vCPUs (Intel Xeon).", "r²SCAN+SOC single point with density of states (10 atoms, 147 k-points, 1,176-point k-mesh for the density of states): 41 s on 16 vCPUs (Intel Xeon).", "Together these used 58 vCPU-minutes."]}}